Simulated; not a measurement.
{"material": "amorphous SiO₂/largely crystalline HfO₂ with an oxide layer of 75% Nb and 25% Mg", "family": "dipole layers between amorphous silica and largely crystalline hafnia", "design": {"dopant": "Mg", "codopant": "Nb", "share": 75}, "added_cations_1e14_per_cm2": {"Mg": 1.81, "Nb": 5.44}, "method": "Learned potentials made this structure. NEP89 quenched the two films, and PET-MAD relaxed them, and then, with every mass set to 25 u, melted the middle of the stack at 5000 K, held it at 3200 K for 4.5 ps, cooled it to 1400 K in 9 ps and then to 100 K, and relaxed it. r²SCAN at 500 eV (PAW, Γ point, dipole correction) then relaxed it for up to 12 steps, towards 0.12 eV/Å. Atoms tagged 0 stayed where the potentials put them, and those tagged 2 moved as one body. The undoped stacks' and crystalline oxides' values were calculated beforehand in the DFT code, with the same PAW files. A threshold shift is the vacuum step of a blank, which is the same stack with a layer of HfO₂, less this stack's.", "check_against_measurements": "This method missed its check: for six elements, differences between mean shifts were 0.32 V off, where 0.25 was allowed and predicting no change gives 0.44. That supports a large change's direction, and not its size. The other quantities are unchecked. No measured shift was compared for Nb.", "limits": "There is no silicon channel, gate metal or fixed charge, and the layer was put at the interface by hand. The potentials have no explicit long-range electrostatics. PET-MAD's energies favour large dipoles more than r²SCAN's do, so it probably exaggerates differences between layers. The slab's free faces can set its gap. The melt's height is fixed by an assumed volume for each oxide, which the added thickness mostly repeats.", "note": "This is one small glass. Its step scatters from glass to glass by 0.6 to 1.2 V, depending on the layer, so only the mean of many is a prediction. A state's shares are as the DFT code divides it among the atoms, and another division would give other shares.", "zero_of_the_shifts": "The blank only adds HfO₂ to HfO₂, which should shift nothing, yet its vacuum step lies 0.26 ± 0.05 V from that of the stack with no layer, for an unknown cause. So the zero of these shifts is unsure by about that much, and those from the blank were mostly more negative than the measured ones. This layer's mean shift is negative from the blank and positive from the stack with no layer, so the calculation doesn't show which way it moves a threshold.", "threshold_shift_of_all_cells_V": {"mean": -0.23, "standard_error": 0.07, "cells": 128, "mean_from_the_stack_with_no_layer": 0.035}, "r2SCAN": {"vacuum_step_hafnia_less_silica_eV": -1.13, "slab_gap_eV": 3.367, "highest_filled_state_shares": {"O": 0.95, "Si": 0.0, "Hf": 0.05, "Nb": 0.0, "Mg": 0.0}, "lowest_empty_state_shares": {"O": 0.32, "Si": 0.01, "Hf": 0.07, "Nb": 0.6, "Mg": 0.0}, "threshold_shift_V": -0.566, "largest_force_left_eV_per_angstrom": 0.073, "dopants": {"Mg": {"effective_coordination_number": 3.63, "oxygen_bond_angstrom": 1.952, "share_of_its_oxygens_on_Si": 0.62, "share_of_its_oxygens_on_Hf": 0.38}, "Nb": {"effective_coordination_number": 4.41, "oxygen_bond_angstrom": 1.903, "share_of_its_oxygens_on_Si": 0.16, "share_of_its_oxygens_on_Hf": 0.8}}, "Si_O_Si_bridges": 42, "oxygens_on_one_Si": 12, "O_O_bonds": 0}, "structure_from_the_learned_potentials": {"cell_angstrom": [10.5, 10.5, 29.0], "elements": "O O O O O Si Si O O O O O O O Si O O Si O O O Si Si Si Si O O Si O O O Si O Si O O O O O O O Si O O O Si O Si O O Si Si O O Si O Si O O Si Si O O O Si O Si O O Si O Si O O O O Hf Hf O Hf Hf O O O O O O O O Hf O O Hf Hf O Hf O Hf Hf O O O Hf O Hf Hf O Hf O Hf O O O O Hf O Hf Hf O Hf O Hf O Hf O O O O O O O O O O O O O O O Hf Hf Hf O O O O Nb Mg Nb O Nb O O Nb O O O O O O O Nb O Nb O O Mg O O", "tags": "0001000011000001111000010111010011111001001001101011111011010011100111102112122122111112222121222111112112221121221212221112111222121122212121121111111111111111111111111", "positions_angstrom": [[8.595, 2.858, 5.019], [7.49, 2.323, 7.33], [4.572, 2.184, 7.614], [5.132, 8.32, 12.199], [8.938, 7.068, 8.271], [7.246, 3.088, 5.921], [4.482, 1.883, 6.025], [7.182, 4.684, 6.203], [7.818, 2.787, 11.657], [4.17, 0.428, 9.523], [0.291, 10.341, 7.684], [3.583, 8.041, 5.568], [9.866, 8.601, 5.978], [5.073, 6.066, 6.132], [10.054, 2.414, 5.622], [0.684, 2.944, 13.964], [4.606, 5.918, 13.188], [4.504, 1.957, 9.241], [3.361, 2.686, 10.123], [5.875, 2.416, 5.341], [7.478, 7.368, 6.169], [3.532, 6.531, 6.172], [8.811, 2.454, 8.252], [5.907, 8.706, 10.813], [6.568, 6.095, 6.706], [8.353, 3.592, 9.271], [2.187, 9.26, 10.229], [2.455, 3.721, 10.983], [2.935, 6.519, 7.692], [2.817, 5.076, 10.094], [10.207, 0.818, 5.284], [3.209, 9.513, 6.155], [2.956, 4.066, 12.484], [10.005, 6.465, 9.425], [0.346, 7.344, 10.5], [0.636, 9.167, 12.442], [9.005, 1.155, 9.155], [2.65, 5.409, 5.358], [6.499, 6.269, 8.327], [5.952, 2.337, 9.971], [4.184, 0.282, 5.78], [2.167, 3.931, 5.899], [0.683, 5.639, 8.731], [8.343, 9.506, 7.796], [10.048, 2.59, 7.232], [7.21, 6.149, 9.805], [7.379, 10.123, 14.548], [9.527, 10.202, 8.694], [6.429, 4.877, 10.488], [0.786, 3.398, 5.196], [5.508, 7.253, 13.323], [0.738, 8.87, 10.846], [10.024, 9.634, 10.098], [4.723, 8.494, 9.696], [3.127, 5.338, 13.471], [2.064, 4.099, 7.533], [3.513, 9.475, 9.313], [10.403, 9.845, 15.213], [1.741, 9.798, 5.56], [7.14, 3.444, 10.356], [8.673, 8.107, 7.002], [3.147, 9.31, 7.758], [8.774, 5.788, 10.223], [6.712, 10.049, 10.924], [4.018, 8.784, 15.433], [3.262, 2.797, 5.494], [2.335, 5.307, 8.604], [6.968, 7.527, 10.54], [9.852, 4.637, 15.64], [6.062, 0.599, 14.683], [9.304, 4.758, 13.052], [0.245, 10.005, 6.094], [3.892, 2.646, 23.914], [10.243, 2.835, 20.352], [5.416, 2.763, 20.318], [1.45, 2.646, 23.974], [9.55, 0.829, 19.824], [2.599, 4.395, 23.549], [9.1, 7.895, 21.96], [9.163, 9.808, 13.703], [0.011, 6.144, 22.45], [9.14, 9.65, 23.91], [7.229, 3.744, 17.498], [3.36, 5.018, 18.752], [7.738, 5.873, 20.116], [4.82, 9.939, 20.323], [8.501, 6.715, 15.962], [9.14, 2.649, 23.913], [6.698, 2.647, 23.967], [2.598, 0.895, 23.548], [6.379, 0.897, 22.149], [6.528, 8.038, 18.824], [7.845, 4.396, 23.541], [1.341, 4.529, 19.319], [1.45, 9.643, 23.973], [0.013, 2.647, 22.444], [9.102, 0.903, 21.956], [7.826, 1.716, 17.231], [2.766, 0.62, 20.062], [0.878, 0.869, 18.91], [9.121, 0.16, 17.873], [8.063, 2.159, 19.233], [2.599, 7.894, 23.55], [4.707, 10.339, 15.558], [9.882, 2.942, 12.377], [5.261, 6.147, 22.44], [6.375, 4.397, 22.15], [7.846, 7.896, 23.542], [9.53, 7.536, 18.528], [4.172, 3.143, 18.945], [3.852, 0.897, 21.962], [5.125, 5.602, 16.714], [6.699, 6.148, 23.966], [3.892, 9.649, 23.92], [8.224, 7.764, 19.959], [3.85, 7.901, 21.963], [0.983, 8.012, 19.46], [7.848, 0.897, 23.54], [1.127, 0.896, 22.158], [0.014, 9.644, 22.443], [0.578, 6.14, 20.407], [8.543, 4.07, 19.877], [3.603, 7.925, 16.74], [5.261, 2.647, 22.441], [1.445, 6.466, 18.125], [6.576, 1.906, 15.588], [5.486, 1.118, 13.323], [1.125, 4.398, 22.163], [1.452, 6.144, 23.981], [3.895, 6.147, 23.917], [10.214, 9.412, 20.351], [6.7, 9.648, 23.968], [2.434, 2.853, 19.91], [1.532, 4.121, 17.17], [9.097, 4.403, 21.958], [3.848, 4.401, 21.96], [9.14, 6.146, 23.921], [6.364, 0.419, 17.657], [1.127, 7.891, 22.161], [10.078, 6.169, 17.045], [5.261, 9.648, 22.444], [3.065, 5.961, 16.876], [4.48, 3.017, 16.822], [6.377, 7.898, 22.151], [0.972, 6.915, 15.655], [9.666, 2.013, 16.325], [0.546, 3.178, 15.776], [3.658, 1.252, 16.544], [8.398, 5.899, 14.238], [1.994, 6.511, 13.111], [5.971, 4.096, 16.182], [3.77, 1.114, 18.474], [7.732, 9.912, 20.142], [0.415, 0.126, 16.999], [9.403, 1.033, 12.847], [7.0, 4.613, 14.685], [1.085, 9.081, 17.608], [5.195, 7.952, 14.733], [7.082, 6.874, 13.288], [2.376, 9.234, 20.008], [1.705, 1.379, 16.264], [6.188, 9.815, 19.126], [2.955, 5.017, 15.042], [1.097, 7.858, 14.055], [9.839, 4.668, 18.506], [0.898, 3.264, 11.085], [6.566, 1.192, 11.772], [2.644, 8.926, 14.547], [9.636, 7.658, 13.76]]}, "structure_after_r2SCAN": {"cell_angstrom": [10.5, 10.5, 29.0], "elements": "O O O O O Si Si O O O O O O O Si O O Si O O O Si Si Si Si O O Si O O O Si O Si O O O O O O O Si O O O Si O Si O O Si Si O O Si O Si O O Si Si O O O Si O Si O O Si O Si O O O O Hf Hf O Hf Hf O O O O O O O O Hf O O Hf Hf O Hf O Hf Hf O O O Hf O Hf Hf O Hf O Hf O O O O Hf O Hf Hf O Hf O Hf O Hf O O O O O O O O O O O O O O O Hf Hf Hf O O O O Nb Mg Nb O Nb O O Nb O O O O O O O Nb O Nb O O Mg O O", "tags": "0001000011000001111000010111010011111001001001101011111011010011100111102112122122111112222121222111112112221121221212221112111222121122212121121111111111111111111111111", "positions_angstrom": [[8.595, 2.858, 5.019], [7.49, 2.323, 7.33], [4.572, 2.184, 7.614], [5.342, 8.404, 12.28], [8.938, 7.068, 8.271], [7.246, 3.088, 5.921], [4.482, 1.883, 6.025], [7.182, 4.684, 6.203], [7.884, 2.73, 11.619], [4.235, 0.393, 9.5], [0.291, 10.341, 7.684], [3.583, 8.041, 5.568], [9.866, 8.601, 5.978], [5.073, 6.066, 6.132], [10.054, 2.414, 5.622], [0.778, 2.741, 13.937], [4.708, 5.891, 12.851], [4.55, 1.925, 9.226], [3.387, 2.635, 10.084], [5.875, 2.416, 5.341], [7.478, 7.368, 6.169], [3.532, 6.531, 6.172], [8.811, 2.454, 8.252], [5.941, 8.712, 10.788], [6.568, 6.095, 6.706], [8.375, 3.612, 9.254], [2.183, 9.311, 10.224], [2.5, 3.66, 10.953], [2.935, 6.519, 7.692], [2.823, 5.037, 10.088], [10.207, 0.818, 5.284], [3.209, 9.513, 6.155], [3.058, 3.948, 12.445], [10.013, 6.458, 9.412], [0.385, 7.338, 10.457], [0.648, 9.075, 12.437], [9.01, 1.156, 9.157], [2.65, 5.409, 5.358], [6.499, 6.269, 8.327], [5.989, 2.329, 9.948], [4.184, 0.282, 5.78], [2.167, 3.931, 5.899], [0.683, 5.625, 8.72], [8.343, 9.506, 7.796], [10.048, 2.59, 7.232], [7.226, 6.129, 9.8], [7.481, 9.898, 14.494], [9.527, 10.202, 8.694], [6.464, 4.854, 10.495], [0.786, 3.398, 5.196], [5.644, 7.152, 13.23], [0.751, 8.858, 10.83], [10.023, 9.624, 10.099], [4.673, 8.45, 9.776], [3.305, 5.269, 13.348], [2.064, 4.099, 7.533], [3.52, 9.468, 9.314], [10.516, 9.594, 15.17], [1.741, 9.798, 5.56], [7.175, 3.424, 10.35], [8.673, 8.107, 7.002], [3.147, 9.31, 7.758], [8.793, 5.794, 10.234], [6.752, 10.053, 10.745], [4.124, 8.527, 15.395], [3.262, 2.797, 5.494], [2.335, 5.307, 8.604], [6.972, 7.505, 10.526], [9.855, 4.309, 15.632], [6.159, 0.363, 14.615], [9.406, 4.58, 13.066], [0.245, 10.005, 6.094], [3.895, 2.251, 23.879], [10.246, 2.416, 20.34], [5.417, 2.366, 20.278], [1.454, 2.25, 23.94], [9.566, 0.447, 19.795], [2.603, 4.0, 23.514], [9.103, 7.499, 21.925], [9.294, 9.634, 13.654], [0.015, 5.749, 22.415], [9.144, 9.255, 23.876], [7.346, 3.424, 17.48], [3.449, 4.686, 18.716], [7.868, 5.501, 20.062], [4.855, 9.556, 20.266], [8.665, 6.487, 15.941], [9.143, 2.254, 23.878], [6.702, 2.252, 23.933], [2.602, 0.499, 23.513], [6.383, 0.502, 22.115], [6.591, 7.622, 18.782], [7.849, 4.001, 23.507], [1.469, 4.247, 19.27], [1.454, 9.248, 23.938], [0.016, 2.251, 22.41], [9.106, 0.508, 21.922], [7.886, 1.361, 17.192], [2.83, 0.292, 20.013], [0.913, 0.513, 18.9], [9.188, -0.198, 17.822], [8.101, 1.788, 19.18], [2.602, 7.498, 23.516], [4.816, 10.082, 15.462], [9.953, 2.8, 12.354], [5.265, 5.752, 22.405], [6.379, 4.002, 22.116], [7.85, 7.501, 23.508], [9.635, 7.141, 18.493], [4.234, 2.791, 18.876], [3.855, 0.502, 21.928], [5.282, 5.304, 16.837], [6.703, 5.752, 23.931], [3.896, 9.254, 23.885], [8.297, 7.406, 19.896], [3.854, 7.506, 21.928], [1.045, 7.663, 19.437], [7.852, 0.502, 23.505], [1.131, 0.501, 22.124], [0.018, 9.249, 22.409], [0.68, 5.78, 20.377], [8.644, 3.692, 19.798], [3.739, 7.7, 16.737], [5.265, 2.251, 22.406], [1.581, 6.176, 18.089], [6.65, 1.658, 15.556], [5.608, 0.943, 13.27], [1.129, 4.002, 22.128], [1.456, 5.749, 23.946], [3.898, 5.752, 23.882], [10.196, 9.005, 20.303], [6.704, 9.252, 23.933], [2.474, 2.514, 19.807], [1.645, 3.946, 16.982], [9.1, 4.007, 21.923], [3.852, 4.005, 21.926], [9.144, 5.751, 23.887], [6.45, 0.032, 17.586], [1.131, 7.496, 22.127], [10.237, 5.82, 16.991], [5.264, 9.252, 22.41], [3.237, 5.714, 16.84], [4.548, 2.746, 16.76], [6.381, 7.503, 22.116], [1.084, 6.629, 15.591], [9.725, 1.691, 16.306], [0.598, 2.874, 15.744], [3.728, 0.979, 16.457], [8.467, 5.714, 14.233], [2.088, 6.367, 13.046], [6.082, 3.822, 16.18], [3.825, 0.765, 18.394], [7.73, 9.549, 20.054], [0.49, -0.179, 16.999], [9.434, 0.912, 12.862], [7.036, 4.461, 14.678], [1.16, 8.766, 17.573], [5.269, 7.632, 14.717], [7.202, 6.712, 13.232], [2.374, 8.931, 20.025], [1.765, 1.119, 16.267], [6.195, 9.398, 19.03], [3.316, 4.993, 14.934], [1.164, 7.65, 14.048], [9.998, 4.293, 18.466], [0.95, 3.187, 11.072], [6.68, 1.122, 11.729], [2.735, 8.698, 14.55], [9.736, 7.449, 13.723]]}, "run_times": ["melt and quench of 2 cells with the learned potential PET-MAD, 64 runs (169 atoms): 3,470 to 7,090 s each on 4 vCPUs (AMD EPYC, Intel Xeon).", "r²SCAN relaxation, 128 runs (169 atoms): 114 to 1,054 s each on 16 vCPUs (AMD EPYC, Intel Xeon).", "HSE06 single point, 4 runs (169 atoms): 475 to 845 s each on 16 vCPUs (AMD EPYC, Intel Xeon)."]}